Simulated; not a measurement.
{"formula": "YPt3Sn", "space_group": "I4mm", "property": "optical response and colour of a metal", "method": {"name": "r²SCAN", "program": "dft", "known_error": "In our tests on 21 metals, its reflectance near 633 nm missed the measured one by 4 percentage points in the median, but by 19 to 28 in copper, TiN and AuAl₂, and in an earlier test by 38 in VN."}, "notes": ["The spectrum is that of independent particles, without local fields or spin–orbit coupling. The free electrons' damping isn't calculated, but taken as 0.1 eV. The transitions between bands are smeared by 0.1 eV, and their lifetimes, which would smooth peaks and dips, are left out.", "A reflectance is a flat surface's at normal incidence, and the colour is that of its mirror reflection in daylight. They and ε are means over polarisations. The film is free-standing and has that mean ε, and the sunlight is AM1.5G. The sphere is far smaller than the wavelength, and a value for a range is a mean over photon energy.", "The lowest plasmon is taken as the first energy at which ε₁ rises through zero with an ε₂ under 2, or under 5 if that zero is sharp. The strongest peak of energy loss can lie far higher. Over 8 eV ε₁ often grazes zero, so the plasmon can be many eV wide, and another zero could have counted. Its energy hasn't been tested against measurement."], "caution": "The crystal's structure or ground state is in some doubt; see the notes after the results.", "values": {"unscreened_plasma_energy_of_free_electrons_eV": 4.09, "least_unscreened_plasma_energy_over_polarisations_eV": 3.89, "polarisation_of_plasmon_and_onset": "along c", "lowest_plasmon_eV": 12.49, "interband_onset_eV": null, "reflectance_percent": {"450 nm": 53, "550 nm": 55, "633 nm": 55, "650 nm": 55}, "permittivity_at_633_nm": {"ε1": 0.67, "ε2": 23}, "interband_ε2": {"0.5 eV": 55, "0.75 eV": 32, "1 eV": 22, "1.25 eV": 26, "1.5 eV": 28, "2 eV": 22, "3 eV": 12, "5 eV": 6.3}, "colour_CIELAB": {"L*": 79, "a*": -3, "b*": 3, "C*": 4}, "sunlight_absorbed_by_an_opaque_piece_percent": 43, "daylight_through_a_10_nm_film_percent": 21, "width_of_hyperbolic_range_eV": 0.0, "absorption_of_a_small_sphere_in_water_um2_per_um3": {"400 to 700 nm": 16, "700 to 1350 nm": 5.0}, "mean_interband_ε2_from_800_to_2500_nm": 32}, "structure": {"cell": {"a": 4.065, "c": 12.218}, "sites": [["Y", "2a", 0, 0, 0], ["Pt", "2a", 0, 0, 0.455], ["Pt", "4b", 0, 0.5, 0.3034], ["Sn", "2a", 0, 0, 0.6635]], "relaxed_in": "r²SCAN", "starting_structure": "a guess, made by putting other elements into a known structure and scaling its cell"}, "ground_state": {"method": "r²SCAN", "program": "dft", "energy_above_hull_meV_per_atom": 118, "magnetic_order": "none"}, "notes_on_the_results": {"notes": ["The free electrons' plasma energy is 4.09 eV (3.9 across c and 4.5 along c). The plasmon is given for light polarised along c, where the crystal conducts best. That polarisation's ε₁ first rises through zero at 1.26 eV, but with an ε₂ of 19 that is too damped to count as a plasmon. The lowest zero that is sharp, or has little loss, is the plasmon at 12.49 eV.", "Up to 8 eV, the mean ε₂ of the transitions between bands has local peaks of 62 at 0.6 eV and 29 at 1.4 eV. For light polarised along c, the ε₂ of the transitions between bands is already over 1 at 0.3 eV, the lowest energy that is looked at, so no onset is given. A clear window, in which it stays under 1 just above the plasmon, is looked for only where the plasmon lies under 5 eV.", "At 633 nm, by axis, ε is −1.6 + 24i across c and 5.2 + 19i along c. Depending on the polarisation, it reflects 58% across c and 49% along c, a contrast of 8 points by the unrounded values.", "The absorption of a small sphere of it in water has no strong, clear peak between 0.5 and 5 eV, but rises to 77 μm² per μm³ by 5 eV. The sphere's plasmon needs ε₁ near −3.5 and a small ε₂.", "From 2.88 eV to 3.47 eV, ε₁ is negative for one polarisation and positive for another, and that is the widest of several such stretches. But to count as hyperbolic it has to be larger in size than ε₂ in both, and no such range is 0.05 eV wide. Within that stretch it comes nearest at 2.95 eV, where ε is −1.6 + 11i across c and 1.5 + 12i along c.", "The remaining notes are on the crystal's structure and ground state.", "The crystal's relaxation moved far from the starting structure."]}, "run_times": {"this_property": ["r²SCAN single point with independent-particle optics (5 atoms, 576 k-points, 91 bands, k·p interpolation between the k-points): 63 s on 4 vCPUs (AMD EPYC)."]}}